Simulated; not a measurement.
{"material": "amorphous Hf₀.₈Al₀.₂O₁.₉ on monolayer MoTe₂", "family": "amorphous insulators on monolayer channels", "design": {"channel": "MoTe2", "host": "Hf", "guest": "Al", "share": 0.2, "nitrogen": 0}, "what": "one periodic stack of amorphous Hf₀.₈Al₀.₂O₁.₉ and monolayer MoTe₂, with two interfaces", "formula": "Al10Hf40Mo12H8O99Te24", "method": "A stack is periodic, with one perfect trigonal prismatic sheet of 12 formula units between the two faces of a film of the insulator. The film was melted and quenched alone by the learned potential PET-MAD, with every mass set to 25 u, and four hydrogens on each face, which extra anions balance (two H₂O in an oxide). Restraints kept it within 21 Å, the anions apart, and each hydrogen on an anion near its face. That potential, with D3's dispersion, laid the sheet on the film and set the stack's height. Then r²SCAN+rVV10 relaxed its atoms for up to about eight steps at Γ, and r²SCAN at one other k-point lined up the sheet and the film's middle by the potentials at their atoms. The insulator's edges are medians over 6 cells of the glass alone, which PET-MAD quenched and r²SCAN relaxed. They are from PBE0 with 1/ε∞ of exact exchange, in one snapshot of PET-MAD's zero-point and 300 K vibrations. The sheet is cut from the 2H crystal, as r²SCAN+rVV10 relaxes that. Its edges are the free sheet's in HSE06, each moved as spin–orbit coupling moves r²SCAN's. The code is our DFT code, but for the crystal, the spin–orbit shifts and the glass's ε∞, which are VASP's.", "check_against_measurements": {"summary": "This method failed its check, against 20 barriers for holes by photoemission on MoS₂ and WS₂ of one or more layers. A change of insulator was 1.31 eV off (root mean square), where 0.5 was allowed and predicting no change gives 1.28. The values were 1.0 eV off, and the worst, one each of TiO₂ and ZnO, 2.5 eV. Three changes of channel on silica were 0.95 eV off, against 0.57. Six conduction edges by internal photoemission were from 0.4 eV too low to 1.4 eV too high. These figures are from before hydrogen was tethered to the anions in the melt. The channel's gap, which the barrier for electrons subtracts, is unchecked, as are the density, the permittivity and the bonds.", "properties": {}}, "caveats": ["The barriers rest on the dipoles of the film's faces, which the potential and the assumed amount of hydrogen set, and the standard errors leave that out. The potential feels no long-range field, and nothing keeps a film unpolarised. So a stack's barriers are for the film's middle, between faces whose own can differ by 2 eV. An insulator that is grown on a sheet may meet it quite differently, and its screening of the sheet's gap isn't included.", "A stack has a gap if r²SCAN gives it over 0.3 eV at its one k-point. The others are averaged in, and the mean is unsound if they are the majority.", "By our own rule, a cell is partly crystallised if its cations' strongest Bragg peak is over half a perfect crystal's. Glassy ones have 0.15 to 0.4 of it, and some lie between.", "The hybrid's gaps of these glasses can miss those of real films by about 2 eV either way. Silica's is 9.9 eV against a measured 8.9 (Afanas'ev and Stesmans, 2000).", "The quick quench leaves defects in some films, such as molecules of water, or silicon with under four anions."], "this_stack": {"electron_barrier_ev": 1.762, "hole_barrier_ev": 3.255, "r2scan_gap_at_one_k_point_ev": 1.514}, "mean_of_all_stacks": {"electron_barrier_ev": 1.802, "hole_barrier_ev": 3.215, "percent_with_a_gap": 100.0}, "partly_crystallised": false, "strongest_bragg_peak_of_the_cations": 0.196, "closest_pair_across_without_hydrogen": {"atoms": "Te–O", "angstrom": 3.13}, "hydrogens_on_no_anion": 0, "oxygens_with_two_or_more_hydrogens": 0, "quench_ps": 14.1, "structure_from_learned_potential": {"lattice_angstrom": [[12.271, 0.0, 0.0], [-6.135, 10.627, 0.0], [0.0, 0.0, 24.194]], "sites_fractional": [["Mo", 0.1882, 0.6955, 0.0819], ["Te", 0.8576, 0.3652, 0.0097], ["Te", 0.8545, 0.3615, 0.156], ["Mo", 0.3544, 0.0289, 0.0804], ["Te", 0.022, 0.6958, 0.0075], ["Te", 0.0218, 0.6968, 0.1561], ["Mo", 0.1891, 0.1954, 0.0794], ["Te", 0.8543, 0.8608, 0.0064], ["Te", 0.8528, 0.8615, 0.1555], ["Mo", 0.3545, 0.5289, 0.0806], ["Te", 0.0212, 0.1965, 0.0062], ["Te", 0.0218, 0.1929, 0.1539], ["Mo", 0.5206, 0.8615, 0.0807], ["Te", 0.1874, 0.5289, 0.0074], ["Te", 0.1895, 0.5293, 0.1562], ["Mo", 0.5205, 0.3621, 0.0794], ["Te", 0.1873, 0.0271, 0.0056], ["Te", 0.1883, 0.03, 0.1547], ["Mo", 0.6869, 0.6952, 0.0808], ["Te", 0.3545, 0.3631, 0.0049], ["Te", 0.3543, 0.3621, 0.1545], ["Mo", 0.8549, 0.0286, 0.0802], ["Te", 0.521, 0.6951, 0.0064], ["Te", 0.5208, 0.6956, 0.1552], ["Mo", 0.6876, 0.1973, 0.0804], ["Te", 0.3536, 0.8605, 0.0069], ["Te", 0.3556, 0.8636, 0.1557], ["Mo", 0.8557, 0.5306, 0.0821], ["Te", 0.5209, 0.1949, 0.0055], ["Te", 0.5204, 0.1969, 0.1542], ["Mo", 0.0214, 0.8629, 0.0813], ["Te", 0.6894, 0.5292, 0.0066], ["Te", 0.6865, 0.5275, 0.1542], ["Mo", 0.0229, 0.3625, 0.0823], ["Te", 0.6876, 0.0292, 0.0062], ["Te", 0.6887, 0.0308, 0.1525], ["O", 0.5496, 0.3279, 0.4197], ["O", 0.8459, 0.1543, 0.7396], ["Hf", 0.3239, 0.9673, 0.6767], ["O", 0.4611, 0.1002, 0.4011], ["O", 0.7011, 0.2251, 0.4615], ["Hf", 0.382, 0.6576, 0.3449], ["O", 0.4099, 0.6973, 0.6531], ["O", 0.9749, 0.3395, 0.4875], ["O", 0.6044, 0.9738, 0.4295], ["Al", 0.101, 0.7196, 0.6392], ["O", 0.1676, 0.9972, 0.8533], ["Al", 0.023, 0.9618, 0.8297], ["Hf", 0.5774, 0.8419, 0.686], ["O", 0.9706, 0.6011, 0.679], ["Hf", 0.702, 0.0779, 0.287], ["O", 0.2719, 0.4837, 0.8406], ["O", 0.0471, 0.7073, 0.338], ["Hf", 0.5467, 0.483, 0.4537], ["O", 0.4676, 0.487, 0.3805], ["O", 0.3868, 0.3173, 0.4817], ["O", 0.2473, 0.8583, 0.6068], ["O", 0.7195, 0.1811, 0.3585], ["O", 0.7308, 0.0907, 0.843], ["O", 0.6947, 0.0218, 0.6495], ["Hf", 0.2279, 0.5183, 0.6729], ["O", 0.3097, 0.4351, 0.6264], ["Hf", 0.2949, 0.1042, 0.5676], ["O", 0.8396, 0.7759, 0.3469], ["Hf", 0.7448, 0.9892, 0.572], ["Hf", 0.5888, 0.0713, 0.7879], ["O", 0.9144, 0.8112, 0.8086], ["O", 0.9157, 0.4625, 0.5517], ["O", 0.1016, 0.3682, 0.7273], ["O", 0.6149, 0.8367, 0.5242], ["O", 0.1459, 0.9549, 0.5272], ["O", 0.7211, 0.5272, 0.3834], ["Hf", 0.4479, 0.4281, 0.6687], ["Hf", 0.4641, 0.2329, 0.7557], ["Al", 0.4021, 0.1943, 0.4437], ["Hf", 0.3243, 0.3775, 0.5467], ["O", 0.4142, 0.1195, 0.5055], ["Hf", 0.9044, 0.1226, 0.8078], ["O", 0.5797, 0.6299, 0.8291], ["Hf", 0.2897, 0.374, 0.3277], ["O", 0.028, 0.5405, 0.8324], ["O", 0.3934, 0.5099, 0.7284], ["O", 0.4384, 0.3376, 0.8095], ["O", 0.2789, 0.9946, 0.311], ["Hf", 0.1427, 0.109, 0.7031], ["O", 0.4479, 0.3304, 0.5929], ["O", 0.4013, 0.293, 0.3087], ["Hf", 0.8062, 0.4161, 0.8274], ["O", 0.6552, 0.6779, 0.4639], ["O", 0.0064, 0.8659, 0.4176], ["O", 0.3208, 0.2538, 0.7053], ["O", 0.813, 0.7374, 0.5671], ["O", 0.1682, 0.8022, 0.7044], ["O", 0.4664, 0.5406, 0.5196], ["O", 0.0003, 0.2844, 0.8394], ["O", 0.7598, 0.5988, 0.7237], ["Al", 0.266, 0.9705, 0.8132], ["O", 0.4311, 0.043, 0.8217], ["Al", 0.612, 0.3917, 0.5787], ["O", 0.8779, 0.1807, 0.2607], ["O", 0.3267, 0.7714, 0.3158], ["Hf", 0.7141, 0.3316, 0.3896], ["O", 0.0738, 0.4067, 0.6252], ["O", 0.2253, 0.837, 0.4324], ["O", 0.185, 0.5972, 0.743], ["O", 0.8236, 0.1079, 0.5], ["Hf", 0.0464, 0.4321, 0.409], ["Al", 0.9618, 0.1603, 0.3185], ["O", 0.1795, 0.6325, 0.6213], ["O", 0.6256, 0.0686, 0.5532], ["O", 0.1674, 0.3761, 0.5272], ["O", 0.6447, 0.6001, 0.2755], ["Al", 0.2856, 0.7276, 0.4698], ["O", 0.6568, 0.2772, 0.5761], ["O", 0.5612, 0.9132, 0.7567], ["Al", 0.1497, 0.9257, 0.4552], ["O", 0.9216, 0.0037, 0.5662], ["O", 0.9216, 0.6468, 0.4688], ["O", 0.0111, 0.7306, 0.5844], ["O", 0.5414, 0.0876, 0.2742], ["O", 0.516, 0.1049, 0.7153], ["Hf", 0.6276, 0.6877, 0.5492], ["O", 0.2244, 0.2965, 0.3976], ["Hf", 0.06, 0.6473, 0.7564], ["Hf", 0.0187, 0.1851, 0.5281], ["O", 0.8029, 0.0279, 0.3392], ["O", 0.794, 0.9274, 0.4278], ["Hf", 0.9452, 0.2521, 0.6719], ["O", 0.8028, 0.3053, 0.8897], ["O", 0.934, 0.8569, 0.6635], ["O", 0.5732, 0.3636, 0.6988], ["O", 0.6291, 0.3248, 0.3164], ["O", 0.6023, 0.8975, 0.2627], ["O", 0.0338, 0.1113, 0.4627], ["O", 0.0353, 0.0691, 0.7747], ["O", 0.2065, 0.4987, 0.3651], ["O", 0.6457, 0.2718, 0.7932], ["Hf", 0.7938, 0.1004, 0.4146], ["O", 0.4246, 0.1089, 0.6215], ["Hf", 0.1039, 0.4972, 0.5434], ["Hf", 0.3532, 0.781, 0.591], ["O", 0.7649, 0.5461, 0.8375], ["O", 0.9627, 0.2501, 0.3803], ["Hf", 0.862, 0.5957, 0.5427], ["Hf", 0.1164, 0.4479, 0.8042], ["Hf", 0.997, 0.895, 0.5872], ["Hf", 0.223, 0.8335, 0.3468], ["Hf", 0.5762, 0.4563, 0.3265], ["Hf", 0.6058, 0.1298, 0.6348], ["O", 0.7721, 0.2822, 0.6681], ["O", 0.3781, 0.5365, 0.2877], ["Hf", 0.7447, 0.6751, 0.795], ["Hf", 0.9075, 0.6672, 0.3896], ["O", 0.5827, 0.5796, 0.6255], ["O", 0.6845, 0.8203, 0.6192], ["O", 0.4629, 0.9244, 0.6492], ["O", 0.682, 0.7653, 0.7244], ["Hf", 0.7829, 0.4487, 0.6886], ["Hf", 0.5192, 0.0397, 0.4786], ["O", 0.0385, 0.158, 0.6637], ["Al", 0.1341, 0.1399, 0.4079], ["O", 0.2375, 0.083, 0.4264], ["Hf", 0.8021, 0.2674, 0.5322], ["O", 0.1191, 0.2679, 0.2862], ["O", 0.6661, 0.4869, 0.5187], ["O", 0.1918, 0.1892, 0.5602], ["Hf", 0.7568, 0.7144, 0.6625], ["O", 0.2886, 0.6426, 0.5337], ["O", 0.2808, 0.0466, 0.7466], ["Hf", 0.6033, 0.8025, 0.4319], ["O", 0.0234, 0.0637, 0.3532], ["O", 0.9309, 0.0111, 0.8699], ["Al", 0.9066, 0.9199, 0.3847], ["Hf", 0.4201, 0.4883, 0.8079], ["O", 0.3984, 0.7197, 0.4273], ["O", 0.1824, 0.799, 0.8125], ["O", 0.8807, 0.1978, 0.5899], ["Hf", 0.4502, 0.1423, 0.3196], ["O", 0.1294, 0.5818, 0.4636], ["O", 0.8902, 0.4577, 0.7545], ["O", 0.1768, 0.0163, 0.639], ["O", 0.9011, 0.4603, 0.3896], ["O", 0.393, 0.8732, 0.5121], ["O", 0.5674, 0.743, 0.3569], ["O", 0.7496, 0.5101, 0.617], ["H", 0.5923, 0.6381, 0.2717], ["H", 0.514, 0.8714, 0.2609], ["H", 0.1022, 0.3026, 0.2537], ["H", 0.7647, 0.7384, 0.3239], ["H", 0.1593, 0.7664, 0.8496], ["H", 0.7538, 0.1655, 0.8678], ["H", 0.8843, 0.3232, 0.9028], ["H", 0.9218, 0.0074, 0.9095]]}, "structure_after_r2scan": {"lattice_angstrom": [[12.271, 0.0, 0.0], [-6.135, 10.627, 0.0], [0.0, 0.0, 24.194]], "sites_fractional": [["Mo", 0.2017, 0.7447, 0.0774], ["Te", 0.8716, 0.4168, 0.0058], ["Te", 0.8701, 0.4138, 0.1523], ["Mo", 0.3705, 0.0794, 0.0769], ["Te", 0.037, 0.7471, 0.0027], ["Te", 0.0375, 0.7471, 0.1529], ["Mo", 0.2034, 0.2445, 0.0756], ["Te", 0.8694, 0.9123, 0.005], ["Te", 0.8687, 0.9115, 0.1521], ["Mo", 0.3691, 0.578, 0.0761], ["Te", 0.0347, 0.2455, 0.0026], ["Te", 0.0384, 0.2459, 0.1502], ["Mo", 0.5337, 0.9088, 0.0773], ["Te", 0.2019, 0.5787, 0.0025], ["Te", 0.2045, 0.579, 0.152], ["Mo", 0.5364, 0.4115, 0.0754], ["Te", 0.2034, 0.0776, 0.002], ["Te", 0.2048, 0.0806, 0.1517], ["Mo", 0.7005, 0.7438, 0.0772], ["Te", 0.3695, 0.4118, 0.001], ["Te", 0.3697, 0.411, 0.1502], ["Mo", 0.8692, 0.0798, 0.078], ["Te", 0.5356, 0.7447, 0.0019], ["Te", 0.5336, 0.7418, 0.1517], ["Mo", 0.7014, 0.247, 0.0775], ["Te", 0.3685, 0.9107, 0.0028], ["Te", 0.3686, 0.9115, 0.1519], ["Mo", 0.8713, 0.583, 0.0779], ["Te", 0.5367, 0.2447, 0.0015], ["Te", 0.535, 0.2475, 0.1515], ["Mo", 0.0383, 0.913, 0.0778], ["Te", 0.7044, 0.5802, 0.0021], ["Te", 0.7014, 0.577, 0.1508], ["Mo", 0.0379, 0.4132, 0.0778], ["Te", 0.7014, 0.0784, 0.004], ["Te", 0.6996, 0.0781, 0.1502], ["O", 0.5646, 0.3183, 0.443], ["O", 0.8385, 0.1427, 0.7402], ["Hf", 0.3247, 0.9575, 0.6762], ["O", 0.4659, 0.1168, 0.3947], ["O", 0.6998, 0.203, 0.4598], ["Hf", 0.3818, 0.6436, 0.3472], ["O", 0.4085, 0.6863, 0.6552], ["O", 0.9708, 0.3306, 0.4851], ["O", 0.5919, 0.9577, 0.4294], ["Al", 0.0994, 0.7087, 0.6419], ["O", 0.1685, 0.9899, 0.8514], ["Al", 0.0224, 0.9457, 0.8264], ["Hf", 0.5764, 0.8335, 0.687], ["O", 0.967, 0.5985, 0.6837], ["Hf", 0.6912, 0.0759, 0.2833], ["O", 0.2704, 0.4727, 0.8394], ["O", 0.0418, 0.6861, 0.3443], ["Hf", 0.5477, 0.472, 0.4568], ["O", 0.4533, 0.4644, 0.3889], ["O", 0.377, 0.301, 0.484], ["O", 0.2455, 0.8452, 0.6082], ["O", 0.7083, 0.1742, 0.356], ["O", 0.7299, 0.076, 0.8426], ["O", 0.6941, 0.0116, 0.6493], ["Hf", 0.2227, 0.507, 0.6737], ["O", 0.3079, 0.4266, 0.6279], ["Hf", 0.2954, 0.0992, 0.5674], ["O", 0.8378, 0.759, 0.3502], ["Hf", 0.7427, 0.9758, 0.572], ["Hf", 0.5976, 0.0712, 0.7855], ["O", 0.9292, 0.7915, 0.8033], ["O", 0.9126, 0.4498, 0.5517], ["O", 0.0982, 0.3571, 0.7271], ["O", 0.6135, 0.8232, 0.5259], ["O", 0.1453, 0.946, 0.528], ["O", 0.699, 0.5154, 0.3859], ["Hf", 0.4451, 0.4176, 0.6704], ["Hf", 0.461, 0.2204, 0.7563], ["Al", 0.401, 0.1858, 0.4452], ["Hf", 0.3193, 0.3675, 0.5477], ["O", 0.4032, 0.0963, 0.5038], ["Hf", 0.9017, 0.1083, 0.8068], ["O", 0.5848, 0.6198, 0.8302], ["Hf", 0.2657, 0.355, 0.3289], ["O", 0.0282, 0.5317, 0.8356], ["O", 0.3986, 0.5005, 0.7312], ["O", 0.4401, 0.3289, 0.8092], ["O", 0.2701, 0.976, 0.3116], ["Hf", 0.1384, 0.0953, 0.702], ["O", 0.4428, 0.3179, 0.5939], ["O", 0.3809, 0.2816, 0.3074], ["Hf", 0.8179, 0.4075, 0.8302], ["O", 0.6548, 0.6681, 0.4665], ["O", 0.004, 0.8501, 0.4208], ["O", 0.317, 0.2414, 0.7055], ["O", 0.8149, 0.7287, 0.5723], ["O", 0.1706, 0.7938, 0.7061], ["O", 0.4619, 0.5307, 0.5221], ["O", 0.9968, 0.2712, 0.8375], ["O", 0.7502, 0.5858, 0.7257], ["Al", 0.2721, 0.9663, 0.8136], ["O", 0.4406, 0.0542, 0.8183], ["Al", 0.6098, 0.3821, 0.5831], ["O", 0.8704, 0.1696, 0.26], ["O", 0.3216, 0.7536, 0.3183], ["Hf", 0.6917, 0.316, 0.3893], ["O", 0.07, 0.3952, 0.6251], ["O", 0.2298, 0.8288, 0.4338], ["O", 0.1807, 0.5861, 0.7442], ["O", 0.822, 0.0953, 0.4992], ["Hf", 0.0339, 0.4208, 0.4071], ["Al", 0.9461, 0.1425, 0.3185], ["O", 0.1767, 0.6208, 0.6243], ["O", 0.6245, 0.0567, 0.553], ["O", 0.161, 0.3624, 0.5273], ["O", 0.6639, 0.6185, 0.281], ["Al", 0.2827, 0.715, 0.4704], ["O", 0.6516, 0.2653, 0.5733], ["O", 0.5585, 0.9082, 0.7564], ["Al", 0.1507, 0.9157, 0.4562], ["O", 0.9184, 0.9908, 0.5675], ["O", 0.9058, 0.6287, 0.472], ["O", 0.012, 0.7206, 0.5863], ["O", 0.539, 0.1009, 0.2685], ["O", 0.5175, 0.097, 0.7132], ["Hf", 0.6275, 0.6715, 0.5516], ["O", 0.2109, 0.2788, 0.3991], ["Hf", 0.0612, 0.6437, 0.7594], ["Hf", 0.0155, 0.1695, 0.5282], ["O", 0.7852, 0.0189, 0.338], ["O", 0.7876, 0.9168, 0.4264], ["Hf", 0.941, 0.2416, 0.6719], ["O", 0.7931, 0.2834, 0.8905], ["O", 0.9385, 0.8543, 0.6659], ["O", 0.5693, 0.3505, 0.698], ["O", 0.6044, 0.3257, 0.3205], ["O", 0.5815, 0.8929, 0.2651], ["O", 0.0314, 0.0906, 0.4651], ["O", 0.0331, 0.0557, 0.7734], ["O", 0.1979, 0.4818, 0.3611], ["O", 0.6604, 0.2729, 0.7873], ["Hf", 0.7802, 0.0896, 0.4129], ["O", 0.4233, 0.0975, 0.6202], ["Hf", 0.0976, 0.4824, 0.5425], ["Hf", 0.3503, 0.7677, 0.5924], ["O", 0.7719, 0.5345, 0.8388], ["O", 0.9526, 0.2382, 0.3801], ["Hf", 0.8592, 0.5836, 0.5478], ["Hf", 0.114, 0.4372, 0.8044], ["Hf", 0.9981, 0.8852, 0.5881], ["Hf", 0.2173, 0.8169, 0.3481], ["Hf", 0.5533, 0.4623, 0.3241], ["Hf", 0.6049, 0.1205, 0.6339], ["O", 0.7693, 0.2718, 0.6677], ["O", 0.4002, 0.5186, 0.2957], ["Hf", 0.7503, 0.6622, 0.7979], ["Hf", 0.8946, 0.6441, 0.3924], ["O", 0.5871, 0.5674, 0.6292], ["O", 0.6807, 0.8074, 0.6208], ["O", 0.4634, 0.9142, 0.6483], ["O", 0.6876, 0.7663, 0.7267], ["Hf", 0.7776, 0.4345, 0.6948], ["Hf", 0.5187, 0.0281, 0.4821], ["O", 0.0337, 0.1466, 0.6644], ["Al", 0.1261, 0.1218, 0.4081], ["O", 0.2349, 0.0712, 0.4261], ["Hf", 0.8002, 0.2551, 0.5308], ["O", 0.1039, 0.2436, 0.2858], ["O", 0.6625, 0.494, 0.5287], ["O", 0.186, 0.1786, 0.5631], ["Hf", 0.7593, 0.712, 0.666], ["O", 0.2781, 0.6289, 0.5344], ["O", 0.2806, 0.0359, 0.7458], ["Hf", 0.6011, 0.7902, 0.4341], ["O", 0.0089, 0.046, 0.3552], ["O", 0.9136, 0.9787, 0.8634], ["Al", 0.902, 0.901, 0.3884], ["Hf", 0.4226, 0.4797, 0.8103], ["O", 0.3929, 0.7007, 0.4285], ["O", 0.1991, 0.7954, 0.814], ["O", 0.8783, 0.1874, 0.5892], ["Hf", 0.4343, 0.1392, 0.3141], ["O", 0.1258, 0.5699, 0.461], ["O", 0.8996, 0.4462, 0.7555], ["O", 0.178, 0.0069, 0.6381], ["O", 0.884, 0.446, 0.3913], ["O", 0.3942, 0.8585, 0.5138], ["O", 0.5658, 0.7279, 0.3594], ["O", 0.7522, 0.4902, 0.621], ["H", 0.6247, 0.6681, 0.2726], ["H", 0.4937, 0.8686, 0.2616], ["H", 0.0858, 0.2613, 0.2486], ["H", 0.7675, 0.7144, 0.3233], ["H", 0.1823, 0.7613, 0.8511], ["H", 0.7509, 0.1484, 0.8689], ["H", 0.8645, 0.2961, 0.9122], ["H", 0.883, 0.954, 0.9008]]}, "definitions": "The barrier for holes is the channel's valence edge less the insulator's, and that for electrons is the insulator's conduction edge less the channel's. By our own rule, the glass's valence edge passes over one filled level for every 20 anions, which in oxides usually puts it 0.2 to 0.7 eV under the highest, and with nitrogen can put it further. Its conduction edge passes over up to as many empty levels that are spread over fewer than ten atoms.", "run_times": ["r²SCAN and HSE06 on the channel in our DFT code, 2 runs (3 to 12 atoms): 17 to 235 s each on 16 vCPUs (AMD EPYC, Intel Xeon).", "melt, quench and vibrations of the glass with PET-MAD, 6 runs (116 atoms): 1,861 to 2,797 s each on 4 vCPUs (AMD EPYC).", "r²SCAN relaxation of the glass in our DFT code, 6 runs (116 atoms): 190 to 754 s each on 16 vCPUs (AMD EPYC, Intel Xeon).", "levels of the glass in our DFT code, once with HSE06 and twice with dielectric-dependent PBE0, 6 runs (116 atoms): 586 to 992 s each on 16 vCPUs (AMD EPYC, Intel Xeon).", "melt and quench of the film with PET-MAD, 16 runs (157 atoms): 2,080 to 4,168 s each on 4 vCPUs (AMD EPYC).", "relaxation of the sheet on the film with PET-MAD and D3, 16 runs (193 atoms): 593 to 836 s each on 4 vCPUs (AMD EPYC).", "r²SCAN+rVV10 relaxation of the stack in our DFT code, 16 runs (193 atoms): 154 to 281 s each on 16 vCPUs (AMD EPYC, Intel Xeon)."]}